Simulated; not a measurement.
{"formula": "KMnPuBr6", "space_group": "P-31c", "property": "electric field gradients and quadrupole couplings", "method": {"name": "r²SCAN+U (U = 1.7 eV on Mn and 1 eV on Pu)", "program": "dft", "known_error": "In our tests on 74 crystals, none a known magnet or with a U, 83 quadrupole couplings lay typically 10% from the measured ones, but small ones can be far off, and in four salts with nearly degenerate d orbitals Fe's Mössbauer splittings were mostly 1.6 to 3 times too large."}, "notes": ["The gradients are for atoms at rest. Vzz is the tensor's principal value of largest size. A coupling is the size of eQVzz/h, for the isotope's tabulated quadrupole moment Q (Stone, IAEA, INDC(NDS)-0833, 2021).", "Spin–orbit coupling is left out, which can move the gradients at and beside Pu. In our tests it moved some heavy elements' by next to nothing, and Bi's in Bi₂Se₃ by over half.", "The remaining notes are on the crystal's structure and ground state.", "In our tests on five chlorides and bromides, the gap in r²SCAN with a U was up to 1.5 eV too narrow.", "With spin–orbit coupling a gap in r²SCAN+U is usually too narrow, so it needn't be nearer the real one than the gap without.", "r²SCAN+U can choose the wrong magnetic order, or give one to a crystal that really has none."], "caution": "The crystal's structure or ground state is in some doubt; see the notes after the results.", "values": {"sites": {"K": {"Vzz_1e21_V_per_m2": -0.34, "asymmetry": 0.24, "isotope": "39K", "quadrupole_coupling_size_MHz": 0.493, "highest_NQR_line_MHz": 0.249}, "Mn": {"Vzz_1e21_V_per_m2": -0.26, "asymmetry": 0.51, "isotope": "55Mn", "quadrupole_coupling_size_MHz": 2.08, "highest_NQR_line_MHz": 0.598}, "Pu": {"Vzz_1e21_V_per_m2": null}, "Br": {"Vzz_1e21_V_per_m2": -11.7, "asymmetry": 0.36, "isotope": "79Br", "quadrupole_coupling_size_MHz": 87.2, "highest_NQR_line_MHz": 44.5}}}, "structure": {"cell": {"a": 7.249, "c": 14.17}, "sites": [["K", "2b", 0, 0, 0], ["Mn", "2c", "1/3", "2/3", 0.25], ["Pu", "2d", "2/3", "1/3", 0.25], ["Br", "12i", 0.0185, 0.375, 0.1379]], "relaxed_in": "r²SCAN+U (U = 1.7 eV on Mn and 1 eV on Pu)", "starting_structure": "a calculated one from the Alexandria database"}, "ground_state": {"method": "r²SCAN+U", "program": "dft", "energy_above_hull_meV_per_atom": 20, "magnetic_order": "antiferromagnetic"}, "notes_on_the_results": {"notes": ["In 10²¹ V/m², Vzz comes out as +9.88 (asymmetry 0.35) at Pu. That isn't given as a value, since the f shell may be partly filled, and this calculation can't be relied on for which of its orbitals are filled.", "By Löwdin's projections, Br's p orbital along the axis of Vzz holds 1.89 electrons, and the two across it 1.80 each on average. These counts move charge from anions to cations, so they compare only between sites with like neighbours, and to about 0.03 electron. In our tests an imbalance of under 0.2 electron followed the gradient poorly.", "The gradients are those of the magnetic state, whose order, uneven filling of the orbitals or slight distortion can give a site a gradient or an asymmetry that the structure's symmetry forbids. Where it makes a site's atoms differ, the largest is given. Vzz runs from −11.7 to −10.6 at Br. An NQR line leaves out the hyperfine field of that order, which would split it.", "The remaining notes are on the crystal's structure and ground state.", "The ground state's moments on plutonium are the spins alone, without the orbital moments that spin–orbit coupling brings. The real moments on plutonium, and their order, may be quite different, or they may vanish.", "An order of the f orbitals strains the crystal by up to 0.2% and shifts atoms by up to 0.02 Å, which is averaged out in the structure that is given.", "The electrons with a U may settle in several states, and this is the lowest that a search found in this cell."]}, "run_times": {"this_property": ["r²SCAN+U single point with electric field gradients (18 atoms, 60 k-points, spin-polarised): 1.7 min on 16 vCPUs (Intel Xeon).", "r²SCAN+U single point (18 atoms, 60 k-points, spin-polarised): 2.0 min on 16 vCPUs (Intel Xeon).", "Together these used 60 vCPU-minutes."]}}